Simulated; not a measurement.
{"formula": "YCu9Ga2", "space_group": "I4_1/amd", "property": "relaxed structure and formation energy", "method": {"name": "r²SCAN", "program": "dft", "known_error": "On alloys and other crystals with few anions or none in our tests, it missed measured formation enthalpies by 0.05 eV per atom and volumes by 1.5% on average. Its competing phases and elements may have used any of our builds. Put on one zero, their energies agreed within 0.13 meV per atom in nine of ten, but about one magnetic run in fifty ended in another state."}, "notes": ["A learned potential took the relaxation's first steps, and DFT finished it. No distortion of lower symmetry was looked for, except any that an order of spins or orbitals brings, so the crystal may be unstable against one.", "The hull is built from a list of measured and predicted phases of these elements, in the same method. Most of those were relaxed by a learned potential and then loosely by DFT, which in a few left the potential's cell as it was.", "In our tests the cohesive energies of 22 transition metals missed by 0.4 eV per atom on average, and a compound carries its elements' errors in proportion.", "The states at the Fermi level are averaged over about 0.1 eV.", "A label such as Cu1 counts that element's sites, in the structure's order.", "The formation energy is relative to hcp Y (ferromagnetic in r²SCAN, unlike the real metal; the moments lower that metal by about 40 meV per Y atom), fcc Cu and α-Ga.", "Our list of phases has no other structure of this formula, so none was compared."], "values": {"formation_energy_eV_per_atom": -0.173, "energy_above_hull_meV_per_atom": 35, "cohesive_energy_eV_per_atom": 3.91, "band_gap_eV": 0.0, "states_at_fermi_level_per_eV_per_atom": 0.45, "unenhanced_sommerfeld_coefficient_mJ_per_K2_per_mol_of_atoms": 1.05, "density_g_per_cm3": 8.15, "volume_Å3_per_atom": 13.59, "magnetic_order": "none", "dimensions_of_bonding": 3, "is_polar": false, "nearest_neighbours_Å": {"Cu–Cu": 2.44, "Cu–Ga": 2.46, "Y–Cu": 3.13}, "neighbours": {"Y": "18 Cu (8 at 3.13, 8 at 3.18 and 2 at 3.27 Å) and 4 Ga at 3.50 Å", "Cu1": "4 Ga at 2.63 Å, 8 Cu at 2.73 Å and 2 Y at 3.27 Å", "Cu2": "8 Cu at 2.44 to 2.83 Å, 2 Ga at 2.46 and 2.48 Å and 2 Y at 3.13 and 3.18 Å", "Ga": "10 Cu (4 at 2.46, 4 at 2.48 and 2 at 2.63 Å) and 2 Y at 3.50 Å"}, "shortest_distances_of_other_pairs_Å": {"Ga–Ga": 3.89}, "lowest_mixture_of_other_formulas": [{"formula": "YCu3Ga2", "space_group": "Cmmm", "share_of_atoms": 0.5, "formation_energy_eV_per_atom": -0.417, "structure_is_by_analogy": true}, {"formula": "Cu", "share_of_atoms": 0.5}], "energy_above_that_mixture_meV_per_atom": 35}, "structure": {"origin_choice": 2, "cell": {"a": 9.985, "c": 6.544}, "sites": [["Y", "4a", 0, 0.75, 0.125], ["Cu", "4b", 0, 0.25, 0.375], ["Cu", "32i", 0.1223, 0.0415, 0.1802], ["Ga", "8d", 0, 0, 0.5]], "relaxed_in": "r²SCAN", "before_relaxation": {"source": "a calculated one from the Alexandria database", "space_group": "I4_1/amd", "origin_choice": 2, "cell": {"a": 10.118, "c": 6.615}, "sites": [["Y", "4a", 0, 0.75, 0.125], ["Cu", "4b", 0, 0.25, 0.375], ["Cu", "32i", 0.1219, 0.0419, 0.1793], ["Ga", "8d", 0, 0, 0.5]]}}, "notes_on_the_results": {"notes": ["The relaxed crystal is itself among the listed phases, one from Alexandria.", "No lower state came from starting with parallel spins."]}, "run_times": {"relaxation_and_ground_state": ["The learned potential PET-MAD, first guess at the structure, which DFT may not use (24 atoms): 13 s on 4 vCPUs (Intel Xeon).", "r²SCAN single point, 5 runs (24 atoms): from 19 s (96 k-points, light settings) to 1.8 min (320 k-points) on 4 vCPUs, summing to 4.3 min.", "r²SCAN relaxation (24 atoms, 160 k-points, 5 steps): 72 s on 4 vCPUs (Intel Xeon 6975P-C).", "r²SCAN single point with band energies (24 atoms, 160 k-points, bands at 81 k-points): 29 s on 16 vCPUs (Intel Xeon).", "Together these used 31 vCPU-minutes."]}}